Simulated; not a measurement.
{"formula": "CaSiO3", "space_group": "C2/c", "property": "band gap", "method": {"name": "HSE06, without phonons or spin–orbit coupling, but for the values that name the coupling", "program": "dft"}, "notes": ["The remaining notes are on the crystal's structure and ground state.", "A real form can lie above another if it is made at high pressure or temperature. DFT can also misrank two forms, as r²SCAN puts rutile above anatase, and hcp Co above bcc."], "caution": "The crystal's structure or ground state is in some doubt; see the notes after the results.", "values": {"band_gap_eV": 6.54, "gap_type": "direct", "valence_top_at": "Γ", "conduction_bottom_at": "Γ", "least_direct_gap_eV": 6.54, "band_gap_with_spin_orbit_eV": 6.54}, "structure": {"cell": {"a": 6.826, "b": 11.846, "c": 19.59, "beta": 90.65}, "sites": [["Ca", "4a", 0, 0, 0], ["Ca", "4e", 0, 0.0045, 0.25], ["Ca", "4e", 0, 0.3288, 0.25], ["Ca", "4e", 0, 0.6578, 0.25], ["Ca", "8f", 0.0111, 0.3355, 0.5004], ["Si", "8f", 0.0933, 0.1703, 0.6279], ["Si", "8f", 0.2016, 0.2027, 0.1222], ["Si", "8f", 0.2066, 0.4615, 0.1249], ["O", "8f", 0.0517, 0.0574, 0.8739], ["O", "8f", 0.0561, 0.2815, 0.8748], ["O", "8f", 0.1096, 0.3327, 0.1237], ["O", "8f", 0.1452, 0.1491, 0.1936], ["O", "8f", 0.1523, 0.1546, 0.0479], ["O", "8f", 0.1547, 0.4876, 0.6974], ["O", "8f", 0.1581, 0.4849, 0.5524], ["O", "8f", 0.1911, 0.1721, 0.7022], ["O", "8f", 0.2009, 0.1703, 0.5565]], "relaxed_in": "r²SCAN", "starting_structure": "a measured one from the Crystallography Open Database"}, "ground_state": {"method": "r²SCAN", "program": "dft", "energy_above_hull_meV_per_atom": 17, "band_gap_eV": 5.45, "magnetic_order": "none"}, "notes_on_the_results": {"notes": ["Spin–orbit coupling doesn't change the gap in r²SCAN on this structure, and so is taken not to change HSE06's.", "The remaining notes are on the crystal's structure and ground state.", "The crystal lies 17 meV per atom above another structure of this formula, a measured one (COD 9005777) in space group P-1."], "on_the_method": {"known_error": "In our tests on 19 crystals other than halides to which it gave over 6 eV, HSE06 missed the measured gap, mostly an edge of absorption, by 0.65 eV on average, and was usually too narrow."}}, "run_times": {"this_property": ["HSE06 single point with band energies (60 atoms, 9 k-points, bands at 5 k-points): 40 s on 32 vCPUs (AMD EPYC).", "r²SCAN+SOC single point with band energies (60 atoms, 12 k-points, with a search for the band edges over many further k-points): 77 s on 16 vCPUs (AMD EPYC).", "Together these used 42 vCPU-minutes.", "Of these, the runs added for a study of the band edges with spin–orbit coupling (methods run: r²SCAN+SOC) used 21 vCPU-minutes.", "A calculation may also rest on runs that weren't added for it."]}}